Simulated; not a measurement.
{"molecule": "LaS", "what": "How lanthanum monosulfide ionises, takes up an electron and breaks into ions, in the gas", "formula": "LaS", "about": "Each species is calculated as one molecule in vacuum, in its lowest form found. Molecules are chosen to fill series, and some have never been made.", "series": ["The ions of MS, in the gas", "Ions by the loss of S from MS, in the gas"], "method": {"program": "PySCF 2.15.1, with density fitting. Our own code converges most of its orbitals, by direct minimisation, moves the atoms, and does some of its sums in a faster order.", "structures": "Relaxed in ωB97X-D3(BJ) and def2-TZVP (def2-SVP on C and H past 12 atoms), with core potentials beyond Kr, and with diffuse s and p functions for an anion. Differences of its forces gave the harmonic vibrations. Hirshfeld's charges and spins rest on spherical, spin-restricted Hartree–Fock atoms in their ground configurations, with fractional fillings.", "search": "A neutral's shapes, conformers and spins were searched with the learned potential OrbMol-v2, and then with DFT. Each ion was relaxed in its likely spins, first in def2-SVP, from the neutral's structure, from forms that the potential proposed and, with up to 8 atoms, from stretched and bent ones. It's the lowest form that any start reached, even if its bonds changed. Other isomers weren't searched for, and may lie lower.", "energies": "Differences of single points on those structures, with all electrons and scalar relativity (X2C), in x2c-TZVPPall with diffuse s, p and d functions (on H, x2c-TZVPall with a diffuse s). Each electronic state is the lowest found in ωB97X-D3(BJ), and the other methods start from it. Open shells are unrestricted, and so is a singlet where that was found to lower it. The main method is ωB97M-V, whose VV10 term is added after convergence, and B2GP-PLYP is a double hybrid. Each species has the spin that is lowest in ωB97M-V, unless all three other functionals put another lower. PBE0, and r²SCAN more so, tend to spread a hole or an extra electron too widely, which makes such ions too stable. An anion counts only if it holds its electron, in ωB97M-V and at its own structure, since the energy of one that doesn't depends on the basis.", "CCSD(T)": "On BHandHLYP's determinant of the same state, in x2c-QZVPPall with diffuse s to f functions (on H, x2c-TZVPPall with diffuse s and p). The empty orbitals are cut to the natural ones with fillings over about 10⁻⁴, and MP2 adds the rest. The valence is correlated, with the outer core of groups 1 to 12 and the filled d shell of groups 13 and 14. It isn't extrapolated to a complete basis.", "shared_terms": "Every method's value includes the same spin–orbit shift, from two-component X2C with Boettger's screening, in a split-valence basis, with 30% exact and 70% non-collinear Slater exchange, whose spin part is scaled where a transition metal's spin would otherwise change. In tests that scaling itself lowered a state by up to 0.14 eV (2% of an ionisation energy), and which states had it isn't recorded. The shift can also miss much of a degenerate level's lowering, which matters most in small radicals of heavy metals. Adiabatic values and thresholds are for 0 K, with the same unscaled zero-point energies. Vertical ones have none. An affinity is positive where the anion lies below the neutral."}, "checks_against_measurements": ["On 24 measured vertical ionisation energies of transition metals' compounds (d⁰ and d¹⁰ halides and oxides, metallocenes and two carbonyls), ωB97M-V is off by a mean of 0.22 eV (2.3%), which passes the limit of 5% that was set beforehand, as do its trends. It had no case like this one, so this counts as unchecked.", "On 23 measured adiabatic ionisation energies of transition metals' compounds (small oxides, carbonyls, Cp compounds and three monofluorides), ωB97M-V is off by a mean of 0.22 eV (2.9%), which passes the limit of 5% that was set beforehand, as do its trends. It had no case like this one, so this counts as unchecked.", "On 36 measured adiabatic electron affinities of transition metals' compounds (mostly oxides and carbonyls, with only two halides), ωB97M-V is off by a mean of 0.20 eV (9.8%), which passes the limit of 12% that was set beforehand, as do its trends. It had no case like this one, so this counts as unchecked.", "On 14 measured vertical detachment energies (two thirds of them of metal halides' closed-shell anions), ωB97M-V is off by a mean of 0.13 eV (2.7%), but that is too few to judge. It gave no value for 1 more. Its mean signed error is -2.0%, and its largest is 0.22 eV. Its differences between related molecules are 17% off, and 5 of the 5 that are clearly not zero have the right sign. The other methods' mean errors are PBE0-D3(BJ) 11.1% on 14, r²SCAN-D4 15.0% on 14, B2GP-PLYP-D3(BJ) 5.4% on 14, CCSD(T) 1.2% on 14.", "On 16 measured thresholds of dissociative ionisation (of halomethanes, three hydrides and three carbonyls), ωB97M-V is off by a mean of 0.25 eV (2.1%), which passes the limit of 3% that was set beforehand, as do its trends. It had no case like this one, so this counts as unchecked.", "Vertical affinities and the other thresholds have no check of their own."], "check_of_the_search": "120 of these molecules, of up to 25 atoms, were drawn at random and calculated again from other starts, with twice the search. Of 63 main-group ones, 59 kept their ionisation energies and adiabatic affinity within 0.05 eV (about 0.5% of an ionisation energy), and in 1 a value changed by over 0.2 eV or only one search found the ion. Of 57 with a transition metal, 54 kept their ionisation energies and adiabatic affinity within 0.05 eV (about 0.5% of an ionisation energy), and in none a value changed by over 0.2 eV or only one search found the ion.", "check_in_a_second_code": "Psi4 1.11 repeated ωB97M-V's single points for 56 small molecules drawn at random, from its own first guess and with no search for the electronic state. Of 99 adiabatic ionisation energies and affinities, 88 agree within 0.02 eV (about 0.2% of an ionisation energy, or 1% of an affinity), and 9 differ by over 0.1 eV. In 8 of those Psi4's total energies are the higher, as they would be if it stopped in a higher state. The median difference is 0.3 meV. ", "doubts": ["One determinant may give only part of the spin–orbit lowering of the free La, so thresholds that produce it may be too high.", "One determinant may give only part of the spin–orbit lowering of the free La⁺, so thresholds that produce it may be too high.", "One determinant may give only part of the spin–orbit lowering of the free La⁻, so thresholds that produce it may be too high.", "Some of these results are doubtful; see the notes after them."], "ionisation": {"vertical_ionisation_energy": {"eV": {"ωB97M-V": 5.5, "PBE0-D3(BJ)": 5.65, "r²SCAN-D4": 5.56, "B2GP-PLYP-D3(BJ)": 5.62, "CCSD(T)": 5.6}, "agreement": "They agree on its sign, and span 0.15 eV (3% of ωB97M-V's).", "of_which_eV": {"spin–orbit": 0.0}}, "adiabatic_ionisation_energy": {"eV": {"ωB97M-V": 5.43, "PBE0-D3(BJ)": 5.58, "r²SCAN-D4": 5.52, "B2GP-PLYP-D3(BJ)": 5.59, "CCSD(T)": 5.56}, "agreement": "They agree on its sign, and span 0.16 eV (3% of ωB97M-V's).", "of_which_eV": {"zero-point": 0.0, "spin–orbit": -0.01}}, "the_ion's_relaxation_from_the_neutral's_structure_in_ωB97M-V_eV": -0.06, "the_orbital_that_is_emptied_in_ωB97M-V": {"percent_on": {"La 6s": 84, "La 5d": 8, "beyond the free atoms' filled and partly filled shells": 7}, "rms_radius_Å": 2.4, "without_that_electron_it_is_a": "singlet"}}, "attachment": {"vertical_electron_affinity": {"eV": {"ωB97M-V": 1.34, "PBE0-D3(BJ)": 1.19, "r²SCAN-D4": 1.06, "B2GP-PLYP-D3(BJ)": 1.23, "CCSD(T)": 1.35}, "agreement": "They agree on its sign, and span 0.29 eV (22% of ωB97M-V's).", "of_which_eV": {"spin–orbit": 0.0}}, "adiabatic_electron_affinity": {"eV": {"ωB97M-V": 1.37, "PBE0-D3(BJ)": 1.2, "r²SCAN-D4": 1.08, "B2GP-PLYP-D3(BJ)": 1.27, "CCSD(T)": 1.38}, "agreement": "They agree on its sign, and span 0.30 eV (22% of ωB97M-V's).", "of_which_eV": {"zero-point": 0.0, "spin–orbit": 0.01}}, "anion's_vertical_detachment_energy": {"eV": {"ωB97M-V": 1.41, "PBE0-D3(BJ)": 1.24, "r²SCAN-D4": 1.09, "B2GP-PLYP-D3(BJ)": 1.28, "CCSD(T)": 1.4}, "agreement": "They agree on its sign, and span 0.32 eV (23% of ωB97M-V's).", "of_which_eV": {"spin–orbit": 0.0}}, "the_ion's_relaxation_from_the_neutral's_structure_in_ωB97M-V_eV": -0.02, "the_extra_electron's_orbital_in_the_relaxed_anion_in_ωB97M-V": {"percent_on": {"La 6s": 83, "La 5d": 6, "beyond the free atoms' filled and partly filled shells": 10}, "rms_radius_Å": 2.8, "without_that_electron_it_is_a": "doublet"}}, "breaking": {"a_threshold_is": "The least energy that an electron has to bring, for two parts at rest in their lowest forms. An ion can appear later than that, since no barrier or rate of breaking is calculated, and attachment happens only at the molecule's resonances, which aren't calculated either. A negative threshold means that the step gives out energy. To break a bond into neutrals or an ion pair, an electron usually has to excite the molecule first, which can take several eV more than the energy given. Only the breaks that are listed were calculated, and another, such as one within a ligand or the loss of H2 or HX, may need less.", "breaks": [{"parts": [{"species": "La", "name": "lanthanum atom", "spins": {"La": "doublet", "La⁺": "triplet", "La⁻": "triplet"}, "in_ωB97M-V_eV": {"adiabatic ionisation energy": 5.5, "adiabatic electron affinity": 0.22}}, {"species": "S", "name": "sulfur atom", "spins": {"S": "triplet", "S⁺": "quartet", "S⁻": "doublet"}, "in_ωB97M-V_eV": {"adiabatic ionisation energy": 10.38, "adiabatic electron affinity": 2.13}}], "thresholds": [{"bond dissociation energy at 0 K": "LaS → La + S", "eV": {"ωB97M-V": 5.61, "PBE0-D3(BJ)": 5.77, "r²SCAN-D4": 5.71, "B2GP-PLYP-D3(BJ)": 5.89, "CCSD(T)": 5.7}, "agreement": "They agree on its sign, and span 0.28 eV (5% of ωB97M-V's).", "of_which_eV": {"zero-point": -0.03, "spin–orbit": -0.15}}, {"dissociative ionisation": "e⁻ + LaS → La⁺ + S + 2 e⁻", "eV": {"ωB97M-V": 11.11, "PBE0-D3(BJ)": 11.27, "r²SCAN-D4": 11.24, "B2GP-PLYP-D3(BJ)": 11.48, "CCSD(T)": 11.37}, "agreement": "They agree on its sign, and span 0.37 eV (3% of ωB97M-V's).", "of_which_eV": {"zero-point": -0.03, "spin–orbit": -0.07}, "dissociation_energy_of_LaS⁺_into_these_in_ωB97M-V_eV": 5.68}, {"dissociative ionisation": "e⁻ + LaS → La + S⁺ + 2 e⁻", "eV": {"ωB97M-V": 15.99, "PBE0-D3(BJ)": 16.17, "r²SCAN-D4": 16.08, "B2GP-PLYP-D3(BJ)": 16.15, "CCSD(T)": 15.95}, "agreement": "They agree on its sign, and span 0.22 eV (1% of ωB97M-V's).", "of_which_eV": {"zero-point": -0.03, "spin–orbit": -0.14}, "dissociation_energy_of_LaS⁺_into_these_in_ωB97M-V_eV": 10.56}, {"dissociative attachment": "e⁻ + LaS → La⁻ + S", "eV": {"ωB97M-V": 5.39, "PBE0-D3(BJ)": 5.36, "r²SCAN-D4": 5.3, "B2GP-PLYP-D3(BJ)": 5.6, "CCSD(T)": 5.3}, "agreement": "They agree on its sign, and span 0.30 eV (6% of ωB97M-V's).", "of_which_eV": {"zero-point": -0.03, "spin–orbit": -0.04}, "dissociation_energy_of_LaS⁻_into_these_in_ωB97M-V_eV": 6.76}, {"dissociative attachment": "e⁻ + LaS → La + S⁻", "eV": {"ωB97M-V": 3.48, "PBE0-D3(BJ)": 3.7, "r²SCAN-D4": 3.58, "B2GP-PLYP-D3(BJ)": 3.89, "CCSD(T)": 3.68}, "agreement": "They agree on its sign, and span 0.41 eV (12% of ωB97M-V's).", "of_which_eV": {"zero-point": -0.03, "spin–orbit": -0.17}, "dissociation_energy_of_LaS⁻_into_these_in_ωB97M-V_eV": 4.85}, {"ion pair": "e⁻ + LaS → La⁺ + S⁻ + e⁻", "eV": {"ωB97M-V": 8.98, "PBE0-D3(BJ)": 9.2, "r²SCAN-D4": 9.11, "B2GP-PLYP-D3(BJ)": 9.48, "CCSD(T)": 9.35}, "agreement": "They agree on its sign, and span 0.50 eV (6% of ωB97M-V's).", "of_which_eV": {"zero-point": -0.03, "spin–orbit": -0.09}}]}], "notes": ["In ωB97M-V the lowest dissociative ionisation here is e⁻ + LaS → La⁺ + S + 2 e⁻, at 11.11 eV. It's the lowest in the other methods too.", "In ωB97M-V the lowest dissociative attachment here is e⁻ + LaS → La + S⁻, at 3.48 eV. It's the lowest in the other methods too."]}, "structures": [{"species": "LaS", "spin": "doublet", "⟨S²⟩_in_ωB97M-V": 0.75, "starts_relaxed": {"by the learned potential": 8, "by DFT": 3}, "in_ωB97X-D3(BJ)": {"parts": [{"part": "La", "count": 1, "Hirshfeld_charge_e": 0.55, "Hirshfeld_spin": 0.99}, {"part": "S", "count": 1, "distances_Å": {"La–S": 2.373}, "Hirshfeld_charge_e": -0.55, "Hirshfeld_spin": 0.01}], "zero_point_energy_eV": 0.031, "harmonic_wavenumbers_cm⁻¹": "496", "atoms_Å": "La 0.000 0.000 0.000; S -1.933 0.448 1.301"}}, {"species": "LaS⁺", "spin": "singlet", "spins_relaxed": ["singlet", "triplet"], "starts_relaxed": {"by DFT": 5}, "in_ωB97X-D3(BJ)": {"parts": [{"part": "La", "count": 1, "Hirshfeld_charge_e": 1.36}, {"part": "S", "count": 1, "distances_Å": {"La–S": 2.318}, "Hirshfeld_charge_e": -0.36}], "zero_point_energy_eV": 0.033, "harmonic_wavenumbers_cm⁻¹": "539", "atoms_Å": "La 0.000 0.000 0.000; S -1.906 0.383 1.263"}}, {"species": "LaS⁻", "spin": "singlet", "spins_relaxed": ["singlet", "triplet"], "starts_relaxed": {"by DFT": 5}, "in_ωB97X-D3(BJ)": {"parts": [{"part": "La", "count": 1, "Hirshfeld_charge_e": -0.3}, {"part": "S", "count": 1, "distances_Å": {"La–S": 2.43}, "Hirshfeld_charge_e": -0.7}], "zero_point_energy_eV": 0.028, "harmonic_wavenumbers_cm⁻¹": "451", "atoms_Å": "La 0.000 0.000 0.000; S -1.998 0.401 1.323"}}], "notes_on_the_results": {"doubts": ["ωB97M-V is 0.37 eV from CCSD(T) for e⁻ + LaS → La⁺ + S⁻ + e⁻, so the main value is unsure.", "The spin–orbit shift, which is only rough for a transition metal's ions, is 0.17 eV for e⁻ + LaS → La + S⁻ (and over 0.1 eV for 2 more thresholds).", "In the reference determinant of CCSD(T), La is a mixture of spins (⟨S²⟩ is 1.19, against 0.75 for a pure doublet), which makes CCSD(T) and B2GP-PLYP-D3(BJ) less sure."]}, "run_times": ["search over shapes, conformers and spins, with the learned potential OrbMol-v2 (2 atoms): 12 s on 4 vCPUs (AMD EPYC).", "ωB97X-D3(BJ) relaxations of a neutral species, with its vibrations, and its single points in four functionals and with spin–orbit coupling, and its ions at that structure, its Hartree–Fock orbitals and its dipole in small fields, in PySCF, 3 runs (1 to 2 atoms): 23 to 243 s each on 4 vCPUs (AMD EPYC).", "CCSD(T) in a quadruple-zeta basis, in PySCF, 9 runs (1 to 2 atoms): 6 to 142 s each on 4 vCPUs (AMD EPYC).", "ωB97X-D3(BJ) relaxations of a cation, with its vibrations, and its single points in four functionals and with spin–orbit coupling, in PySCF, 3 runs (1 to 2 atoms): 10 to 90 s each on 4 vCPUs (AMD EPYC, Intel Xeon).", "ωB97X-D3(BJ) relaxations of an anion, with its vibrations, and its single points in four functionals and with spin–orbit coupling, in PySCF, 3 runs (1 to 2 atoms): 16 to 149 s each on 4 vCPUs (AMD EPYC)."]}